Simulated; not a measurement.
{"formula": "KFe4(PO4)3", "space_group": "P2_1/c", "property": "relaxed structure and formation energy", "method": {"name": "r²SCAN+U (U = 2.5 eV on Fe)", "program": "dft", "known_error": "On oxides and halides with a U in our tests, it missed measured formation enthalpies by 0.03 eV per atom and volumes by 1% on average. Its competing phases and elements may have used any of our builds. Put on one zero, their energies agreed within 0.13 meV per atom in nine of ten, but about one magnetic run in fifty ended in another state."}, "notes": ["A learned potential took the relaxation's first steps, and DFT finished it. No distortion of lower symmetry was looked for, except any that an order of spins or orbitals brings, so the crystal may be unstable against one.", "The hull is built from a list of measured and predicted phases of these elements, in the same method. Most of those were relaxed by a learned potential and then loosely by DFT, which in a few left the potential's cell as it was.", "The energies of the metals with a U, and of O₂, F₂ and Cl₂, each have a shift that is fitted to measured formation enthalpies.", "A label such as Fe1 counts that element's sites, in the structure's order.", "The formation energy is relative to bcc K, Fe's fitted energy, black P (measured enthalpies usually start from red P or else from white P, which lies higher) and O₂'s fitted energy.", "In our tests on oxides, the gap in r²SCAN with a U missed measured ones by 0.5 eV on average, and was about as often too wide as too narrow.", "r²SCAN+U can choose the wrong magnetic order, or give one to a crystal that really has none.", "With a U, an order of the d orbitals can distort a crystal far more than it really does."], "caution": "Some of these results are doubtful; see the notes after them.", "structure": {"cell": {"a": 6.25, "b": 9.828, "c": 17.742, "beta": 110.33}, "sites": [["K", "4e", 0.049, 0.2052, 0.0348], ["Fe", "4e", 0.0495, 0.2461, 0.2963], ["Fe", "4e", 0.3469, 0.5183, 0.36], ["Fe", "4e", 0.4108, 0.5381, 0.9059], ["Fe", "4e", 0.4459, 0.7485, 0.199], ["P", "4e", 0.1578, 0.0455, 0.6662], ["P", "4e", 0.2245, 0.0381, 0.215], ["P", "4e", 0.4695, 0.214, 0.9634], ["O", "4e", 0.0152, 0.5943, 0.3275], ["O", "4e", 0.0844, 0.5904, 0.8805], ["O", "4e", 0.1696, 0.6108, 0.182], ["O", "4e", 0.2258, 0.6176, 0.7226], ["O", "4e", 0.2307, 0.1593, 0.9089], ["O", "4e", 0.2419, 0.1191, 0.7511], ["O", "4e", 0.3067, 0.1008, 0.302], ["O", "4e", 0.3159, 0.0861, 0.6217], ["O", "4e", 0.371, 0.685, 0.5852], ["O", "4e", 0.3946, 0.0905, 0.1768], ["O", "4e", 0.4486, 0.6431, 0.4564], ["O", "4e", 0.4553, 0.1322, 0.4783]], "relaxed_in": "r²SCAN+U (U = 2.5 eV on Fe)", "before_relaxation": {"source": "a calculated one from the Materials Project", "space_group": "Pnnm", "cell": {"a": 9.937, "b": 16.721, "c": 6.351}, "sites": [["K", "4g", 0.2089, 0.0317, 0], ["Fe", "4g", 0.0383, 0.5944, 0], ["Fe", "4g", 0.4828, 0.6376, 0], ["Fe", "8h", 0.2496, 0.2959, 0.2509], ["P", "4g", 0.041, 0.2153, 0], ["P", "4g", 0.287, 0.4626, 0], ["P", "4g", 0.4576, 0.1661, 0], ["O", "4g", 0.1037, 0.3027, 0], ["O", "4g", 0.1149, 0.7774, 0], ["O", "4g", 0.1327, 0.4782, 0], ["O", "4g", 0.3563, 0.5439, 0], ["O", "4g", 0.3859, 0.2523, 0], ["O", "4g", 0.3869, 0.8199, 0], ["O", "8h", 0.0871, 0.6208, 0.3022], ["O", "8h", 0.0955, 0.1756, 0.202], ["O", "8h", 0.1692, 0.9113, 0.3043]]}}, "values": {"formation_energy_eV_per_atom": -2.211, "energy_above_hull_meV_per_atom": 3, "band_gap_eV": 2.74, "gap_is_direct": false, "least_direct_gap_eV": 2.93, "density_g_per_cm3": 3.56, "volume_Å3_per_atom": 12.77, "magnetic_order": "ferrimagnetic", "kind_of_order_is_decided_in_this_method": false, "net_moment_μB_per_formula_unit": 8.0, "dimensions_of_bonding": 3, "is_polar": false, "nearest_neighbours_Å": {"P–O": 1.51, "Fe–O": 1.99, "K–O": 2.75}, "neighbours": {"K": "8 O at 2.75 to 3.23 Å [1 more O at 3.43 Å]", "Fe1, Fe2 and Fe4": "6 O (5 at 2.02 to 2.26 and 1 at 2.57 to 2.62 Å) [more O from 3.10 Å]", "Fe3": "5 O at 1.99 to 2.20 Å [distorted FeO₅ trigonal bipyramid]", "P1, P2 and P3": "4 O at 1.51 to 1.59 Å", "O1, O9 and O10": "1 P at 1.53 to 1.55 Å, 2 Fe (1 at 2.02 to 2.09 and 1 at 2.57 to 2.62 Å) and 1 K at 2.75 to 2.92 Å", "O2 and O8": "1 P at 1.52 Å, 1 Fe at 1.99 to 2.00 Å (P–O–Fe 143 to 147°) and 1 K at 2.75 to 2.80 Å", "O3, O4 and O12": "1 P at 1.54 to 1.56 Å and 2 Fe at 2.04 to 2.14 Å", "O5": "1 P at 1.57 Å, 2 Fe at 2.14 and 2.18 Å and 1 K at 2.87 Å", "O6 and O7": "1 P at 1.57 to 1.59 Å and 3 Fe at 2.12 to 2.26 Å", "O11": "1 P at 1.51 Å, 1 Fe at 2.02 Å (P–O–Fe 170°) and 2 K at 3.15 and 3.23 Å"}, "shortest_distances_of_other_pairs_Å": {"Fe–P": 2.86, "Fe–Fe": 3.13, "K–P": 3.29}, "lowest_mixture_of_other_formulas": [{"formula": "Fe3(PO4)2", "space_group": "P2_1/c", "share_of_atoms": 0.65, "formation_energy_eV_per_atom": -2.156, "structure_is_from": "the Materials Project"}, {"formula": "KFePO4", "space_group": "P2_1/c", "share_of_atoms": 0.35, "formation_energy_eV_per_atom": -2.32, "structure_is_from": "the Materials Project"}], "energy_above_that_mixture_meV_per_atom": 3}, "notes_on_the_results": {"notes": ["The crystal's relaxation began in space group Pnnm with 80 atoms in the primitive cell, and didn't keep that symmetry.", "Through their 6 O, Fe1 and Fe4 each share edges with 3 Fe and 1 P, and corners with 2 Fe (Fe–O–Fe 107 to 117°) and 4 P. Through its 6 O, Fe2 shares edges with 2 Fe and 1 P, and corners with 2 Fe (Fe–O–Fe 107 to 111°) and 4 P. Through its 5 O, Fe3 shares an edge with 1 Fe, and corners with 2 Fe (Fe–O–Fe 115 to 117°) and 5 P. Through its 4 O, P1 shares corners with 7 Fe. Through its 4 O, P2 shares edges with 2 Fe, and corners with 5 Fe. Through its 4 O, P3 shares an edge with 1 Fe, and corners with 5 Fe. That count leaves out K.", "Another structure of this formula, one from the Materials Project in space group Pnnm, lies 2 meV per atom above the crystal, which counts as a tie, and has nearly the same volume.", "The magnetic order is undecided, since the lowest states are too close to rank with confidence.", "Occupations of the d shells' natural orbitals, out of 1 for each spin, with U = 2.5 eV on Fe: Fe3, majority 1.00 × 3, 0.99 × 2 and minority 0.99, 0.10, 0.06, 0.05, 0.03; Fe2, majority 1.00 × 3, 0.99 × 2 and minority 0.99, 0.09, 0.07, 0.04, 0.03; Fe4, majority 1.00 × 3, 0.99 × 2 and minority 0.99, 0.10, 0.08, 0.04, 0.03; Fe1, majority 1.00 × 3, 0.99 × 2 and minority 0.99, 0.11, 0.07, 0.03 × 2.", "The electrons with a U may settle in several states, and this is the lowest that a search found in this cell. The orbitals with a U have less symmetry than the starting structure, and the atoms were free to follow.", "The band gap runs from the top of the valence bands at the zone-boundary point k = (0.5, 0, 0) in the majority spin to the bottom of the conduction bands at the zone-boundary point k = (0.5, 0, 0) in the other. The least direct gap within one spin lies at Γ. Here k is in the reciprocal axes of the conventional cell."]}, "run_times": {"relaxation_and_ground_state": ["The learned potential PET-OMat, first guess at the structure, which DFT may not use (80 atoms): 18 s on 4 vCPUs (AMD EPYC).", "r²SCAN+U single point, 89 runs: from 14 s (80 atoms, 6 k-points, light settings) to 7.5 min (160 atoms, 20 k-points, spin-polarised) on 16 vCPUs, summing to 64 min.", "r²SCAN+U search for the lowest filling of the orbitals, 3 runs (80 atoms, 4 k-points, spin-polarised, light settings): 72 s to 80 min each on 16 vCPUs, summing to 92 min.", "r²SCAN+U relaxation, 2 runs (80 atoms, 12 k-points, spin-polarised): 35 s (2 steps) and 5.7 min (12 steps) on 16 vCPUs.", "r²SCAN+U single point with band energies, 2 runs (80 atoms, 40 k-points, spin-polarised): 1.8 min (bands at 35 k-points) and 2.0 min (bands at 47 k-points) on 16 vCPUs (AMD EPYC).", "Together these used 44 vCPU-hours."]}}